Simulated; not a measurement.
{"formula": "Ca2InVO6", "space_group": "P2_1/c", "property": "Seebeck coefficient against doping and temperature", "of": {"carriers": "holes"}, "method": {"name": "Boltzmann equation at a constant relaxation time, on r²SCAN's bands with spin–orbit coupling", "program": "The DFT code and BoltzTraP2 26.3.1", "known_error": "In our only tests with gaps over 1 eV in r²SCAN, on three oxides and TiCoSb, whose gaps reach 2.2 eV, it fell short of all 14 measured coefficients, typically by a third."}, "notes": ["BoltzTraP2 interpolated the bands from 173 k-points that symmetry leaves distinct, and misses further points near the edges by about 3 meV.", "Each mass is that of one parabolic band with as many holes and the same conductivity or Seebeck coefficient.", "The values without an axis are for grains of all orientations side by side. In so low a symmetry the axes are the conductivity's principal ones, which are found anew at each doping and temperature.", "While one sign of carrier conducts, the coefficient depends on how the relaxation time changes with energy, and not on its length. The second set of values has scattering in proportion to the density of states, which in doped crystals missed measurements by more, nearly always falling short, and sometimes had the wrong sign.", "Doping only moves the Fermi level in the static crystal's bands, which is crude at 10²¹ per cm³. Phonon drag and polarons are left out, and whether the crystal can be so doped or so heated isn't calculated.", "The remaining notes are on the crystal's structure and ground state.", "In our tests on thirteen oxides of pentavalent V, the gap in r²SCAN was from 13% narrower than the measured one to 30% wider, and more often wider."], "caution": "Some of these results are doubtful; see the notes after them.", "structure": {"cell": {"a": 5.404, "b": 5.593, "c": 9.45, "beta": 125.08}, "sites": [["Ca", "4e", 0.2346, 0.0553, 0.7485], ["In", "2a", 0, 0, 0], ["V", "2d", 0.5, 0, 0.5], ["O", "4e", 0.172, 0.1861, 0.4534], ["O", "4e", 0.2641, 0.7207, 0.446], ["O", "4e", 0.3634, 0.0323, 0.2677]], "relaxed_in": "r²SCAN", "starting_structure": "a guess, made by putting other elements into a known structure and scaling its cell"}, "values": {"net_doping_per_cm3": [1e+18, 1e+19, 1e+20, 1e+21], "seebeck_coefficient_microvolt_per_K": {"300 K": [780, 582, 384, 189], "600 K": [851, 652, 454, 257], "900 K": [894, 696, 497, 300]}, "seebeck_coefficient_with_scattering_by_density_of_states_microvolt_per_K": {"300 K": [725, 526, 329, 141], "600 K": [814, 616, 417, 222], "900 K": [867, 669, 471, 274]}, "seebeck_coefficient_by_axis_microvolt_per_K": {"best conducting": {"300 K": [781, 582, 385, 191], "600 K": [852, 653, 455, 258], "900 K": [893, 694, 496, 299]}, "second": {"300 K": [782, 584, 385, 189], "600 K": [847, 648, 450, 252], "900 K": [890, 692, 494, 296]}, "third": {"300 K": [777, 578, 380, 186], "600 K": [855, 656, 458, 262], "900 K": [900, 702, 504, 307]}}, "conductivity_over_relaxation_time_1e18_per_ohm_m_s": {"300 K": [0.0059, 0.059, 0.58, 5.2], "600 K": [0.0033, 0.033, 0.32, 3.0], "900 K": [0.0023, 0.023, 0.23, 2.2]}, "conductivity_over_relaxation_time_by_axis_1e18_per_ohm_m_s": {"best conducting": {"300 K": [0.0067, 0.067, 0.66, 5.9], "600 K": [0.0037, 0.037, 0.37, 3.5], "900 K": [0.0026, 0.026, 0.26, 2.5]}, "second": {"300 K": [0.0064, 0.063, 0.63, 5.7], "600 K": [0.0035, 0.035, 0.34, 3.2], "900 K": [0.0024, 0.024, 0.24, 2.3]}, "third": {"300 K": [0.0047, 0.047, 0.46, 4.1], "600 K": [0.0026, 0.026, 0.26, 2.4], "900 K": [0.0019, 0.019, 0.19, 1.8]}}, "fermi_level_below_the_valence_band_top_eV": {"300 K": [-0.18, -0.12, -0.06, 0.0], "600 K": [-0.42, -0.3, -0.19, -0.06], "900 K": [-0.68, -0.5, -0.33, -0.14]}, "conductivity_mass_in_electron_masses": {"300 K": [4.8, 4.8, 4.8, 5.4], "600 K": [8.6, 8.6, 8.7, 9.2], "900 K": [12, 12, 12, 13]}, "seebeck_mass_in_electron_masses": {"300 K": [9.2, 9.2, 9.2, 8.7], "600 K": [7.9, 8.0, 7.9, 7.8], "900 K": [7.4, 7.4, 7.4, 7.3]}, "highest_power_factor_over_relaxation_time_1e10_W_per_m_K2_s": {"300 K": 19, "600 K": 20, "900 K": 20}, "doping_at_that_power_factor_per_cm3": {"300 K": 1e+21, "600 K": 1e+21, "900 K": 1e+21}, "seebeck_coefficient_at_that_power_factor_microvolt_per_K": {"300 K": 189, "600 K": 257, "900 K": 300}, "gap_of_these_bands_eV": 2.3}, "ground_state": {"method": "r²SCAN", "program": "dft", "energy_above_hull_meV_per_atom": 89, "magnetic_order": "none"}, "notes_on_the_results": {"notes": ["The bands have a gap of 2.30 eV, against a gap of 2.30 eV without spin–orbit coupling.", "Within 0.3 eV of their top, the valence bands have maxima at the zone-boundary point k = (0.5, 0, −1) (one valley), at a point near k = (0.25, 0.31, −0.35) (4 valleys), at the zone-boundary point k = (0.5, 0, −0.5) (one valley, 0.05 eV lower), at the zone-boundary point k = (0.5, 0, −1) (one valley, 0.07 eV lower) and further off at other points. Here k is in the reciprocal axes of the conventional cell. Valleys with a barrier of under 15 meV between them count as one.", "The highest power factor is sought among the dopings of 10¹⁷ to 10²¹ per cm³ that give the coefficient the carriers' own sign, and leave the Fermi level within 0.5 eV of the gap. At 300, 600 and 900 K it is still rising at one of those limits."]}, "run_times": {"this_property": ["r²SCAN+SOC single point with band energies, 3 runs (20 atoms, 36 k-points): from 17 s (bands at 5 k-points) to 83 s (bands at 149 k-points) on 16 vCPUs (Intel Xeon), summing to 2.4 min.", "BoltzTraP2, band interpolation and Boltzmann transport (20 atoms, 21 bands, 173 irreducible k-points): 10 s on 4 vCPUs (Intel Xeon).", "BoltzTraP2, band interpolation and search for valleys (20 atoms, 21 bands, 173 irreducible k-points): 4 s on 4 vCPUs (Intel Xeon).", "Together these used 39 vCPU-minutes."]}}